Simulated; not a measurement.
{"formula": "RbNaCu2I4", "space_group": "I222", "property": "relaxed structure and formation energy", "method": {"name": "r²SCAN+rVV10", "program": "our DFT code"}, "notes": ["A learned potential took the relaxation's first steps, and DFT finished it. No distortion of lower symmetry was looked for, except any that an order of spins or orbitals brings, so the crystal may be unstable against one.", "The values with spin–orbit coupling rest on a further run, with no atom moved. All the others leave it out. In our tests on six compounds, our DFT code and VASP differed by 0.01 eV per atom on average in the coupling's effect on the formation energy.", "The hull is built from a list of measured and predicted phases of these elements, in the same method. Most of those were relaxed by a learned potential and then loosely by DFT, which in a few left the potential's cell as it was.", "In our tests the cohesive energies of 22 transition metals missed by 0.4 eV per atom on average, and a compound carries its elements' errors in proportion.", "The formation energy is relative to bcc Rb, bcc Na, fcc Cu and solid I₂.", "Our list of phases has no other structure of this formula, so none was compared.", "r²SCAN binds monovalent Cu in halides too weakly against divalent Cu and the metal, by 0.3 to 0.5 eV for each Cu atom in our tests against measurement. So it makes the real CuCl, CuBr and CuI unstable, and halides with less Cu too stable.", "r²SCAN+rVV10 puts Cu's and Ag's filled d levels too high, so such a compound's gap is typically 1 to 2 eV too narrow, and can close."], "values": {"formation_energy_eV_per_atom": -0.803, "energy_above_hull_meV_per_atom": 89, "cohesive_energy_eV_per_atom": 2.81, "band_gap_eV": 2.68, "gap_is_direct": false, "least_direct_gap_eV": 3.02, "density_g_per_cm3": 4.21, "volume_Å3_per_atom": 36.61, "magnetic_order": "none", "formation_energy_with_spin_orbit_eV_per_atom": -0.79, "band_gap_with_spin_orbit_eV": 2.66, "least_direct_gap_with_spin_orbit_eV": 2.92, "dimensions_of_bonding": 3, "is_polar": false, "nearest_neighbours_Å": {"Cu–I": 2.44, "Na–I": 3.07, "Rb–I": 3.68}, "neighbours": {"Rb": "8 I (4 at 3.68 and 4 at 3.77 Å)", "Na": "4 I at 3.07 Å [NaI₄ tetrahedron, angles 96 to 118°]", "Cu": "2 I at 2.44 Å and 1 Cu at 2.51 Å", "I": "1 Cu at 2.44 Å, 1 Na at 3.07 Å and 2 Rb at 3.68 and 3.77 Å"}, "lowest_mixture_of_other_formulas": [{"formula": "Cu4I5", "space_group": "I-4", "share_of_atoms": 0.45, "formation_energy_eV_per_atom": -0.215, "structure_is_from": "OQMD"}, {"formula": "NaI", "space_group": "Fm-3m", "share_of_atoms": 0.25, "formation_energy_eV_per_atom": -1.472, "structure_is_from": "the Materials Project"}, {"formula": "RbI", "space_group": "Fm-3m", "share_of_atoms": 0.25, "formation_energy_eV_per_atom": -1.71, "structure_is_from": "the Materials Project"}, {"formula": "Cu", "share_of_atoms": 0.05}], "energy_above_that_mixture_meV_per_atom": 89}, "structure": {"cell": {"a": 7.714, "b": 8.631, "c": 8.799}, "sites": [["Rb", "2a", 0, 0, 0], ["Na", "2c", 0, 0, 0.5], ["Cu", "4j", 0, 0.5, 0.1424], ["I", "8k", 0.2353, 0.3171, 0.8119]], "relaxed_in": "r²SCAN+rVV10", "before_relaxation": {"source": "a calculated one from the Alexandria database", "space_group": "I222", "cell": {"a": 7.77, "b": 8.997, "c": 9.349}, "sites": [["Rb", "2a", 0, 0, 0], ["Na", "2c", 0, 0, 0.5], ["Cu", "4j", 0, 0.5, 0.138], ["I", "8k", 0.2347, 0.323, 0.819]]}}, "notes_on_the_results": {"notes": ["No moments survive from a start with parallel spins.", "The band gap is indirect, from the zone-boundary point k = (0, 0, 1) to Γ. The least direct gap lies at a point near k = (0.53, 0, 0). Here k is in the reciprocal axes of the conventional cell."], "on_the_method": {"known_error": "On compounds with a large volume per atom in our tests, it missed measured formation enthalpies by 0.06 eV per atom and volumes by 1.7% on average. Its competing phases and elements may have used any of our builds. Put on one zero, their energies agreed within 0.13 meV per atom in nine of ten, but about one magnetic run in fifty ended in another state."}}, "run_times": {"relaxation_and_ground_state": ["The learned potential PET-MAD, first guess at the structure, which DFT may not use (8 atoms): 14 s on 4 vCPUs (AMD EPYC).", "Our DFT code, r²SCAN+rVV10 single point, 2 runs (8 atoms, 3×3×3 k-mesh): 13 s and 23 s (spin-polarised) on 4 vCPUs (Intel Xeon).", "Our DFT code, r²SCAN+rVV10 relaxation (8 atoms, 3×3×3 k-mesh, 6 steps): 30 s on 4 vCPUs (Intel Xeon).", "Our DFT code, r²SCAN+rVV10 relaxation (8 atoms, 5×5×5 k-mesh, 2 steps): 13 s on 16 vCPUs (Intel Xeon).", "Our DFT code, r²SCAN+rVV10 single point with band energies, 2 runs (8 atoms, 32 k-points): 22 s (bands at 15 k-points) and 33 s (bands at 55 k-points) on 4 vCPUs (Intel Xeon).", "Our DFT code, r²SCAN+rVV10+SOC single point with band energies (8 atoms, 3×3×3 k-mesh, bands at 12 k-points): 17 s on 16 vCPUs (Intel Xeon).", "Together these used 17 vCPU-minutes."]}}